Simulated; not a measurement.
{"material": "amorphous Ge₄₆As₁₇Te₂₄Se₁₃", "nominal_atomic_percent": {"As": 17.0, "Ge": 46.0, "Se": 13.0, "Te": 24.0}, "how_its_cells_were_made": "A learned potential (a NEP) cooled 6 melts of about 100 atoms (starting temperature 1200 K) at 0.7 K/ps, under 0.3 GPa, and another, PET-MAD, annealed them. VASP, in r²SCAN+rVV10 without spin, then relaxed each glass's atoms and volume at 0 K. The melts were cooled under a load, which was chosen to bring six trial glasses near their measured densities. So fast a quench leaves more disorder than a real glass has, and the composition may really crystallise or unmix.", "cell": "Number 5 of 6. One cell's values scatter about the glass's.", "atoms_in_the_cell": {"As": 16, "Ge": 45, "Se": 13, "Te": 24}, "structure": {"method": "A learned potential's quench, last relaxed in r²SCAN+rVV10 by our DFT code.", "cubic_cell_side_angstrom": 13.889, "positions_angstrom": {"As": [[13.11, 13.61, 3.08], [2.43, 5.31, 7.55], [6.29, 2.26, 12.74], [1.51, 0.64, 3.34], [4.75, 4.58, 7.3], [11.59, 1.69, 2.92], [2.38, 9.07, 2.61], [0.03, 4.24, 4.74], [12.96, 3.7, 2.56], [4.05, 11.89, 10.72], [2.55, 6.2, 1.63], [13.64, 3.7, 9.1], [2.6, 12.52, 0.62], [12.81, 7.79, 9.63], [12.7, 10.31, 3.01], [0.86, 7.11, 11.04]], "Ge": [[8.6, 2.69, 12.25], [2.43, 6.97, 5.7], [5.32, 2.02, 10.5], [10.95, 1.67, 5.35], [10.63, 7.79, 6.23], [7.36, 9.78, 0.14], [8.27, 4.44, 8.69], [2.64, 3.76, 12.17], [10.08, 3.73, 6.62], [0.43, 8.39, 6.21], [6.96, 5.12, 4.44], [1.03, 9.78, 8.36], [2.82, 3.89, 0.73], [13.08, 13.32, 0.6], [8.69, 8.87, 2.14], [3.85, 13.42, 12.6], [7.92, 12.24, 0.07], [0.6, 11.38, 13.66], [2.16, 5.27, 3.93], [3.0, 1.51, 11.16], [11.06, 6.11, 10.47], [4.66, 7.94, 5.12], [10.12, 9.85, 9.76], [3.87, 10.5, 1.28], [11.05, 13.87, 13.1], [4.49, 10.47, 4.87], [5.83, 4.23, 9.52], [0.55, 4.71, 11.19], [0.35, 9.38, 1.25], [1.05, 2.42, 1.73], [1.61, 12.8, 10.04], [1.08, 1.48, 9.33], [4.95, 3.07, 1.8], [4.02, 13.17, 8.15], [6.0, 0.07, 13.78], [0.88, 1.96, 5.35], [10.65, 10.24, 1.58], [3.06, 9.73, 11.51], [10.57, 11.26, 4.89], [10.26, 7.68, 12.6], [7.27, 5.82, 0.32], [2.69, 6.72, 9.5], [6.7, 12.0, 10.72], [11.97, 2.77, 10.64], [9.79, 12.75, 8.19]], "Se": [[11.5, 9.71, 13.29], [9.61, 12.46, 1.83], [1.62, 12.03, 7.67], [5.08, 9.2, 13.54], [8.08, 8.68, 12.02], [12.98, 6.65, 7.48], [9.28, 12.62, 12.03], [10.03, 2.0, 0.12], [0.5, 1.26, 13.61], [7.27, 3.83, 1.86], [5.6, 11.11, 2.8], [5.25, 0.72, 2.1], [8.41, 5.03, 12.06]], "Te": [[4.39, 5.68, 11.31], [7.85, 10.78, 8.55], [6.69, 0.29, 9.14], [12.96, 0.6, 6.65], [9.86, 5.49, 4.66], [2.8, 1.77, 7.2], [11.54, 10.7, 7.4], [5.66, 7.12, 2.87], [9.78, 6.63, 1.2], [0.27, 10.63, 11.13], [7.53, 2.83, 6.56], [9.16, 13.53, 5.55], [8.49, 9.43, 4.76], [0.08, 6.8, 0.73], [9.3, 7.42, 8.91], [12.44, 4.25, 12.82], [9.5, 2.17, 9.79], [4.18, 3.53, 4.27], [6.23, 6.79, 6.91], [12.44, 0.19, 10.84], [12.65, 7.93, 4.13], [1.96, 10.91, 4.44], [5.62, 12.32, 6.22], [3.72, 9.03, 8.92]]}}, "density": {"method": "The volume that VASP's r²SCAN+rVV10 gave after the learned potential's quench.", "known_error": "It was about 4% under the measured density in 32 chalcogenide glasses and films.", "g_per_cm3": 5.3}, "thermal_conductivity": {"method": "Calculated by the harmonic theory of Allen and Feldman, in r²SCAN+rVV10 without spin, by our plane-wave PAW DFT code. That relaxed the cell's atoms again at its volume, to 0.003 eV/Å, and found its force constants by perturbation theory, at 300 eV and Γ. They were interpolated to 4×4×4 wavevectors. The long-ranged forces of the Born charges are left out in this cell, and the levels there are smeared by 0.05 eV. A mode's diffusivity sums its couplings to the others by the heat flux, and we gave that sum's delta function a Gaussian's standard deviation of 0.4 meV, which is four spacings of the lower half of the modes. The modes have Bose–Einstein statistics, and the structure is frozen at every temperature. Anharmonicity, the long free paths of sound waves, any electrons' heat and a film's interfaces are left out.", "known_error": "It usually reads low, and it failed its check on changes. For about 35 chalcogenide glasses and films at room temperature, it gave a median of about 0.75 of the measured value, and 0.6 to 1.15 for eight in ten. Most bulk selenides read about 0.7, as did Ge₂Sb₂Te₅, the best-measured film, while one laboratory's films and two Te-rich glasses mostly read high. It followed the changes among bulk Ge–Ga–Se glasses, but among like tellurides it did worse than assuming none. Other temperatures are unchecked, and many such glasses soften or crystallise below 600 K.", "at_300_k_w_per_m_k": 0.197, "along_x_y_and_z_at_300_k_w_per_m_k": [0.203, 0.193, 0.195], "by_temperature_w_per_m_k": {"100 K": 0.177, "150 K": 0.189, "200 K": 0.193, "250 K": 0.196, "300 K": 0.197, "400 K": 0.198, "500 K": 0.199, "600 K": 0.199}, "notes_on_the_results": {"cautions": ["Its response to a field was very uneven, or off by over 10% by the program's estimate, so it was run again without the field."]}}, "run_times": ["r²SCAN+rVV10 relaxation, perturbation theory with a field and Allen–Feldman sums in our DFT code (98 atoms): 964 s on 16 vCPUs (AMD EPYC).", "r²SCAN+rVV10 relaxation, perturbation theory and Allen–Feldman sums in our DFT code (98 atoms): 732 s on 16 vCPUs (AMD EPYC)."]}